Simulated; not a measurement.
{"material": "amorphous In₅₈Sn₄₂ oxide", "family": "amorphous oxide semiconductors", "design": {"base": "Sn", "second": "In", "second_percent": 58, "third": null, "third_percent": 0, "fourth": null, "fourth_percent": 0}, "nominal_atomic_percent": {"In": 21.4, "O": 63.1, "Sn": 15.5}, "method": "The learned potential PET-MAD-S 1.6 cooled 6 melts of about 102 atoms (starting temperature 3400 to 4100 K) at 78 to 230 K/ps, with its pressure corrected to DFT's, to 45% of their starting temperature, and then to 300 K in a few ps. r²SCAN+rVV10 then relaxed each glass's atoms and volume at 0 K. Springs kept the hot anions from pairing. So fast a quench leaves more disorder than a real glass has, and the composition may really crystallise or unmix. VASP then calculated the cells in r²SCAN+rVV10 at one k-point, without spin. A cell counts as relaxed if no force is over 0.15 eV/Å. A learned potential proposes how the ions follow a strain or a field, and directions in which it slides are pinned. That can leave one cell's modulus a fifth too high. The moduli are Voigt's averages, an upper bound. Neighbours are counted within 1.32 times the cation's usual distance to its three nearest anions, and their means are over the cations. The mean bond length averages each kind of bond's median. The formation energy is from the elements' crystals and molecules, whose runs had their own cutoff and k-meshes, with no correction. The electrons' responses are plain r²SCAN's. ε∞ is from our DFT code, by perturbation theory on a 3×3×3 mesh, with the cells as VASP had relaxed them. The ions' part of κ is VASP's, with Born charges from a finite field at one k-point. The spectrum is VASP's, of independent electrons on a 3×3×3 mesh, with the empty bands raised by HSE06's shift. Tauc's line is fitted where α is 30,000 to 200,000 per cm, and no gap is given where it ends well below the cells' lowest transitions. The index is at 633 nm, from our DFT code's ε∞, with that spectrum's dispersion.", "check_against_measurements": {"summary": "Against measurements on dense films and bulk glasses of oxides and oxynitrides, this method's mean error, and its root-mean-square error in a change, were: density 1% low and 5% (45 cases); Young's modulus 18% low and 21% (29 cases); index 1% high and 3% (34 cases); dielectric constant κ 3% low and 37% (76 cases); Tauc gap 13% low and 23% (31 cases, and 1 with no value). Over amorphous materials of all sorts, they were 1% high and 2% for 50 bond lengths, and 1% high and 13% for 53 coordination numbers. No formation energy or thermal conductivity was compared. Those cases had ε∞ from VASP's finite field at one k-point, so the index and κ with our DFT code's ε∞ haven't been compared with measurements.", "properties": {"density": {"bar": "met", "least_change_taken_as_resolved": "12%"}, "Young's modulus": {"bar": "missed, with an error in a change of 21% (23% among films), against a bar of 11% and 64% for predicting no change", "least_change_taken_as_resolved": "26%"}, "refractive index": {"bar": "missed, with an error in a change of 4.1% among films, against a bar of 3.5% and 19% for predicting no change", "least_change_taken_as_resolved": "7%"}, "dielectric constant κ": {"bar": "missed, with an error in a change of 37% (45% among films), against a bar of 15% and 90% for predicting no change", "least_change_taken_as_resolved": "57%"}, "mean bond length": {"bar": "missed, with an error in a change of 2.7% among films, against a bar of 2% and 22% for predicting no change", "least_change_taken_as_resolved": "4%"}, "mean coordination number": {"bar": "missed, with an error in a change of 13% (15% among films), against a bar of 10% and 69% for predicting no change", "least_change_taken_as_resolved": "17%"}}}, "density_g_per_cm3": {"mean": 6.77, "standard_error": 0.021, "cells": 6}, "youngs_modulus_gpa": {"mean": 116.385, "standard_error": 2.107, "cells": 6}, "refractive_index": {"mean": 2.175, "standard_error": 0.008, "cells": 4}, "static_dielectric_constant": {"mean": 15.701, "standard_error": 0.594, "cells": 4}, "mean_coordination": {"mean": 5.767, "standard_error": 0.027, "cells": 6}, "mean_bond_length_angstrom": {"mean": 2.12, "standard_error": 0.003, "cells": 6}, "formation_energy_ev_per_atom": {"mean": -1.769, "standard_error": 0.003, "cells": 6}, "reuss_lower_bound_on_youngs_modulus_gpa": 109.634, "neighbours": {"In": {"O": {"number": 5.75, "median_distance_angstrom": 2.159}}, "O": {"In": {"number": 1.956, "median_distance_angstrom": 2.159}, "Sn": {"number": 1.418, "median_distance_angstrom": 2.066}}, "Sn": {"O": {"number": 5.789, "median_distance_angstrom": 2.066}}}, "notes_on_the_results": {"remarks": ["1 of the 6 melts showed Bragg peaks at first, and ended amorphous only when cooled again, faster.", "HSE06's highest filled and lowest empty levels at Γ, which may be a defect's, lie 1.71, 2.26, 2.11, 2.15 eV apart in the cells. It puts the six levels on each side of the gap 1.09 eV further apart, on average, than r²SCAN does.", "No Tauc gap is given, since the fitted line ends below the cells' lowest transitions.", "The cells' own indices are 2.193, 2.180, 2.156, 2.170, and those cells' mean density is 6.776 g/cm³."]}, "run_times": ["r²SCAN response to a field in our DFT code, 4 runs (103 atoms): 29 to 44 s each on one H100."]}